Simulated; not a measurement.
{"formula": "La3Mg5", "space_group": "Cmmm", "property": "electric field gradients and quadrupole couplings", "method": {"name": "r²SCAN", "program": "dft", "known_error": "In our tests on 74 crystals, 83 quadrupole couplings of various elements lay typically 10% from the measured ones, and within 25% four times in five, though small ones can be far off."}, "notes": ["The gradients are for atoms at rest. Vzz is the tensor's principal value of largest size. A coupling is the size of eQVzz/h, for the isotope's tabulated quadrupole moment Q (Stone, IAEA, INDC(NDS)-0833, 2021). A site's number counts its element's sites in the structure's order."], "caution": "Some of these results are doubtful; see the notes after them.", "values": {"sites": {"La1": {"Vzz_1e21_V_per_m2": 2.1, "asymmetry": 0.79, "Vzz_axis": "along c", "isotope": "139La", "quadrupole_coupling_size_MHz": 10.4, "highest_NQR_line_MHz": 2.09}, "La2": {"Vzz_1e21_V_per_m2": 1.84, "asymmetry": 0.7, "Vzz_axis": "along c", "isotope": "139La", "quadrupole_coupling_size_MHz": 9.18, "highest_NQR_line_MHz": 1.86}, "Mg1": {"Vzz_1e21_V_per_m2": -0.98, "asymmetry": 0.42, "isotope": "25Mg", "quadrupole_coupling_size_MHz": 4.73, "highest_NQR_line_MHz": 1.37}, "Mg2": {"Vzz_1e21_V_per_m2": 0.19, "asymmetry": 0.51, "isotope": "25Mg", "quadrupole_coupling_size_MHz": 0.896, "highest_NQR_line_MHz": 0.257}, "Mg3": {"Vzz_1e21_V_per_m2": 0.11, "asymmetry": 0.06, "isotope": "25Mg", "quadrupole_coupling_size_MHz": 0.533, "highest_NQR_line_MHz": 0.16}}}, "structure": {"cell": {"a": 7.998, "b": 11.059, "c": 5.371}, "sites": [["La", "2a", 0, 0, 0], ["La", "4j", 0, 0.2646, 0.5], ["Mg", "2b", 0.5, 0, 0], ["Mg", "4e", 0.25, 0.25, 0], ["Mg", "4h", 0.2585, 0, 0.5]], "relaxed_in": "r²SCAN", "starting_structure": "a calculated one from the Alexandria database"}, "ground_state": {"method": "r²SCAN", "program": "dft", "energy_above_hull_meV_per_atom": 66, "magnetic_order": "none"}, "notes_on_the_results": {"notes": ["At Mg1, Mg2 and Mg3, a coarser mesh of k-points may change the gradient by up to a quarter, or by 0.04 × 10²¹ V/m² where it is small."]}, "run_times": {"this_property": ["r²SCAN single point with electric field gradients, 2 runs (8 atoms): 9 s (768 k-points) and 19 s (1,728 k-points) on 16 vCPUs (AMD EPYC)."]}}